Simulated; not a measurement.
{"formula": "TiN", "space_group": "Fm-3m", "property": "sound speeds, the Debye temperature, and rough estimates of the thermal conductivity", "method": {"name": "Christoffel's equation for sound, starting from the crystal as relaxed in SCAN", "program": "VASP 6.6.1", "run_in": "SCAN", "by_quantity": ["Debye temperature, longitudinal speed of sound, transverse speed of sound: SCAN, from the elastic constants"], "in_general": "The elastic constants, from strained cells in the ground state's own method, give the speeds and the Debye temperature. Cahill's model gives the conductivity of a glass, and Slack's formula a rough one for the crystal, with no scattering calculated and the anharmonicity guessed from Poisson's ratio. In our test on 51 measured crystals, with r²SCAN's elastic constants, Slack's was typically off by a factor of 2.6, either way. The ground state's own program gives the stresses. Our own scripts fit the elastic constants to them, and apply the published formulas."}, "values": {"longitudinal_sound_speed_of_a_polycrystal_in_km/s": 10.26, "shear_sound_speed_of_a_polycrystal_in_km/s": 6.12, "Debye_mean_of_the_sound_speeds_in_km/s": 6.75, "highest_sound_speed_in_any_direction_in_km/s": 10.78, "lowest_sound_speed_in_any_direction_in_km/s": 5.72, "acoustic_impedance_of_a_polycrystal_in_MRayl": 55.9, "Debye_temperature_from_the_elastic_constants_in_K": 952, "least_lattice_thermal_conductivity_at_300_K_by_Cahill's_model_in_W/(m_K)": 1.72, "lattice_thermal_conductivity_at_300_K_by_Slack's_formula_in_W/(m_K)": null}, "structure": {"cell": {"a": 4.225}, "sites": [["Ti", "4a", 0, 0, 0], ["N", "4b", 0.5, 0.5, 0.5]], "relaxed_in": "SCAN", "starting_structure": "a measured one from the Crystallography Open Database"}, "notes_on_the_results": {"notes": ["Sound, from the elastic constants by VASP's SCAN: in a polycrystal 10.26 km/s lengthwise and 6.12 in shear, from a bulk modulus of 302 GPa, a shear modulus of 204 GPa and a density of 5.45 g/cm³. Its acoustic impedance is 55.9 MRayl.", "The three waves' speeds in km/s are 10.78, 5.72 and 5.72 along a. Over all directions they range from 5.72 to 10.78.", "Debye temperature: 952 K, from a mean speed of 6.75 km/s, which is over the single crystal's directions and weights the slowest waves most.", "Cahill's model gives 1.72 W/(m K) at 300 K for the conductivity that its lattice would have as a glass, which is roughly the least that it could have.", "In SCAN it is a metal, whose electrons carry and scatter heat, so Slack's estimate is left out."]}, "run_times": {"this_calculation": ["The learned potential PET-OMat, finite-difference Hessian to precondition DFT's relaxation, 2 runs (2 atoms): 1 s each on 4 vCPUs (Intel Xeon).", "VASP, SCAN relaxation in a fixed cell for the elastic constants, 2 runs (2 atoms, 27×27×27 k-mesh, 1 step): 3.6 to 6.6 min each on 16 vCPUs.", "Together these used 2.7 vCPU-hours."]}}